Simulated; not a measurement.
{"series": "Responses to fields and strains: Hf0.5Zr0.5O2 with 2n La on cation sites and n anion vacancies, in a cell of 32 formula units, as a (001) film at +2% strain", "what_changes": "the number n", "about": "These values are gathered from the members' own records, and the series may have further members that aren't given here. A pair of members is compared in the methods that have both. The methods disagree on it if two put it in opposite orders, each by more than any stated margin, and it's otherwise too close to tell if one is within that margin. Signs are counted likewise. A percentage is null where the mean size is within the margin. Agreement between methods doesn't show that they're right.", "quantities": [{"quantity": "the polar phase's static permittivity normal to the film", "methods_and_checks": ["DFT, for one domain at 0 K, from structures that the learned potential PET-MAD proposed. Each functional has its own relaxations. Against measurements, the static permittivity of stress-free cells in r²SCAN+rVV10 had errors of −31 to +145% (8 values) in HfO2 and its alloys and −11 to +27% (6 values) in ZrO2 and its alloys."], "members": [{"member": "n = 0 (Hf16Zr16O64)", "r²SCAN+rVV10": 25.7, "r²SCAN": 26.9, "PBEsol": 26.7, "LDA": 24.6}, {"member": "n = 1 (Hf15Zr15La2O63)", "r²SCAN+rVV10": 27.5, "r²SCAN": 29.2, "PBEsol": 28.6, "LDA": 26.3}, {"member": "n = 2 (Hf14Zr14La4O62)", "note": "In every method the polar cell lies 31 to 35% of the way from the pure phase to the tetragonal phase, so its piezoelectric constants can be far from an undistorted one's.", "r²SCAN+rVV10": 31.9, "r²SCAN": 34.5, "PBEsol": 35.4, "LDA": 32.3}], "agreement": {"margin": 0.3, "all methods": {"on_each_member's_sign": {"agree": 3, "disagree": 0}, "on_each_pair's_order": {"agree": 3, "disagree": 0}}, "r²SCAN against r²SCAN+rVV10": {"on_each_member's_sign": {"agree": 3, "disagree": 0}, "on_each_pair's_order": {"agree": 3, "disagree": 0}, "mean_difference": 1.83, "mean_absolute_difference_as_percent_of_the_mean_size": 6.5, "mean_absolute_difference_in_changes_between_members_as_percent_of_their_mean_size": 22.6}, "PBEsol against r²SCAN+rVV10": {"on_each_member's_sign": {"agree": 3, "disagree": 0}, "on_each_pair's_order": {"agree": 3, "disagree": 0}, "mean_difference": 1.87, "mean_absolute_difference_as_percent_of_the_mean_size": 6.6, "mean_absolute_difference_in_changes_between_members_as_percent_of_their_mean_size": 40.3}, "LDA against r²SCAN+rVV10": {"on_each_member's_sign": {"agree": 3, "disagree": 0}, "on_each_pair's_order": {"agree": 3, "disagree": 0}, "mean_difference": -0.633, "mean_absolute_difference_as_percent_of_the_mean_size": 3.2, "mean_absolute_difference_in_changes_between_members_as_percent_of_their_mean_size": 25.8}}}, {"quantity": "the polar phase's e33, in C/m²", "methods_and_checks": ["DFT, for one domain at 0 K, from structures that the learned potential PET-MAD proposed. Each functional has its own relaxations. Signs are for an axis along the polarisation, as counted from the fluorite structure. This quantity wasn't checked against measurements in HfO2 or ZrO2."], "members": [{"member": "n = 0 (Hf16Zr16O64)", "r²SCAN+rVV10": -2.15, "r²SCAN": -2.11, "PBEsol": -2.08, "LDA": -2.17}, {"member": "n = 1 (Hf15Zr15La2O63)", "r²SCAN+rVV10": -2.12, "r²SCAN": -2.15, "PBEsol": -2.05, "LDA": -2.13}, {"member": "n = 2 (Hf14Zr14La4O62)", "note": "In every method the polar cell lies 31 to 35% of the way from the pure phase to the tetragonal phase, so its piezoelectric constants can be far from an undistorted one's.", "r²SCAN": -1.32, "PBEsol": -1.25, "LDA": -1.23}]}, {"quantity": "the polar phase's d33 with its plane clamped, in pm/V", "methods_and_checks": ["DFT, for one domain at 0 K, from structures that the learned potential PET-MAD proposed. Each functional has its own relaxations. Signs are for an axis along the polarisation, as counted from the fluorite structure. This quantity wasn't checked against measurements in HfO2 or ZrO2."], "members": [{"member": "n = 0 (Hf16Zr16O64)", "r²SCAN+rVV10": -6.04, "r²SCAN": -5.87, "PBEsol": -6.06, "LDA": -6.19}, {"member": "n = 1 (Hf15Zr15La2O63)", "r²SCAN+rVV10": -6.57, "r²SCAN": -6.76, "PBEsol": -6.55, "LDA": -6.57}, {"member": "n = 2 (Hf14Zr14La4O62)", "note": "In every method the polar cell lies 31 to 35% of the way from the pure phase to the tetragonal phase, so its piezoelectric constants can be far from an undistorted one's.", "r²SCAN": -4.93, "PBEsol": -4.93, "LDA": -3.94}]}, {"quantity": "the monoclinic phase's static permittivity normal to the film, with its long axis (when stress-free) in the film's plane and its twofold axis in the film's plane", "methods_and_checks": ["DFT, for one domain at 0 K, from structures that the learned potential PET-MAD proposed. Each functional has its own relaxations. Against measurements, the static permittivity of stress-free cells in r²SCAN+rVV10 had errors of −31 to +145% (8 values) in HfO2 and its alloys and −11 to +27% (6 values) in ZrO2 and its alloys."], "members": [{"member": "n = 0 (Hf16Zr16O64)", "r²SCAN+rVV10": 20.9, "r²SCAN": 21.4, "PBEsol": 22.1, "LDA": 21.0}, {"member": "n = 1 (Hf15Zr15La2O63)", "r²SCAN+rVV10": 23.0, "r²SCAN": 22.9, "PBEsol": 23.4, "LDA": 22.1}, {"member": "n = 2 (Hf14Zr14La4O62)", "r²SCAN+rVV10": 22.1, "r²SCAN": 22.7, "PBEsol": 23.0, "LDA": 21.6}], "agreement": {"margin": 0.2, "all methods": {"on_each_member's_sign": {"agree": 3, "disagree": 0}, "on_each_pair's_order": {"agree": 2, "disagree": 0, "too_close_to_tell": 1}}, "r²SCAN against r²SCAN+rVV10": {"on_each_member's_sign": {"agree": 3, "disagree": 0}, "on_each_pair's_order": {"agree": 2, "disagree": 0, "too_close_to_tell": 1}, "mean_difference": 0.333, "mean_absolute_difference_as_percent_of_the_mean_size": 1.8, "mean_absolute_difference_in_changes_between_members_as_percent_of_their_mean_size": 33.3}, "PBEsol against r²SCAN+rVV10": {"on_each_member's_sign": {"agree": 3, "disagree": 0}, "on_each_pair's_order": {"agree": 3, "disagree": 0}, "mean_difference": 0.833, "mean_absolute_difference_as_percent_of_the_mean_size": 3.8, "mean_absolute_difference_in_changes_between_members_as_percent_of_their_mean_size": 38.1}, "LDA against r²SCAN+rVV10": {"on_each_member's_sign": {"agree": 3, "disagree": 0}, "on_each_pair's_order": {"agree": 3, "disagree": 0}, "mean_difference": -0.433, "mean_absolute_difference_as_percent_of_the_mean_size": 2.3, "mean_absolute_difference_in_changes_between_members_as_percent_of_their_mean_size": 47.6}}}]}